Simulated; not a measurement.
{"formula": "SrIr", "space_group": "R-3m", "property": "orbital make-up of the electronic states", "method": {"name": "r²SCAN+rVV10, with Löwdin's projections of the states", "program": "our DFT code", "known_error": "In our tests on 61 crystals, our DFT code and VASP agreed within 0.05 eV on a centre and 1 point on a share nine times in ten, but another choice of orbitals often changes a share by 10 to 60% of itself, and typically moves a centre by 0.1 eV, or by 0.3 for an early metal's d and 0.7 for a metal's p."}, "notes": ["Our DFT code projects the states on free atoms' orbitals, made orthogonal by Löwdin's method, and our own script averages over energy, so counts and shares are approximate.", "A shell's centre is the mean energy of the middle 80% of its filled states, over all its element's atoms, and its marks are the means around their 10% and 90% points. Its count includes its share of the bonds, so a formally empty shell has one too.", "Energies are from the Fermi level, and states are counted down to −12 eV. A shell may have gaps between its marks, so its centre is a mean and needn't be a level. Weight in a distant band can pull a mark far out, and the centre too.", "Densities of states are of both spins, and are converged to about 5%, except beside narrow peaks and in dips. Those at the Fermi level are averaged over about 0.1 eV, so beside a steep edge they take in its tail.", "The rest of the states lies in shells that aren't named, such as most elements' outer s, or in no orbital, as between the atoms. Most metals' empty p shells aren't projected on, so their neighbours' counts and shares take in part of that weight.", "The empty d shell of Sr is projected on for the shares, and not for the counts.", "The d shell of Sr is wide enough to take in part of the neighbours' states, so its weight at the Fermi level can be too high.", "These states are calculated without spin–orbit coupling, which would split Ir 5d.", "The remaining notes are on the crystal's structure and ground state.", "The magnetic orders were compared without spin–orbit coupling, which is strong on Ir, and can change which is lowest.", "r²SCAN+rVV10 can give a metal moments that are too large, or that the real one lacks, and can choose the wrong order."], "caution": "The crystal's structure or ground state is in some doubt; see the notes after the results.", "structure": {"cell": {"a": 4.306, "c": 24.561}, "sites": [["Sr", "6c", 0, 0, 0.0827], ["Ir", "6c", 0, 0, 0.3332]], "relaxed_in": "r²SCAN+rVV10", "starting_structure": "a calculated one from the Alexandria database"}, "values": {"filled_shells": {"Ir 5d": {"electrons_per_atom": 8.2, "centre_eV": -2.85, "lower_mark_eV": -4.7, "upper_mark_eV": -0.7}}, "states_at_the_fermi_level_per_eV_per_atom": 0.73, "mean_states_per_eV_per_atom_in_ranges_from_the_fermi_level": {"−1.5 to 0 eV": 0.86, "−0.3 to 0 eV": 0.79, "0 to 0.3 eV": 0.7, "0 to 1.5 eV": 0.65}, "shares_at_the_fermi_level_percent": {"Ir 5d": 53, "Sr 4d": 30, "the rest": 17}, "states_at_the_fermi_level_per_eV_per_atom_of_its_element": {"Sr 4d": 0.43, "Ir 5d": 0.78}}, "ground_state": {"method": "r²SCAN+rVV10", "program": "our DFT code", "energy_above_hull_meV_per_atom": 42, "magnetic_order": "antiferromagnetic"}, "notes_on_the_results": {"notes": ["Within 1.5 eV of the Fermi level the density of states, per eV and atom and averaged over about 0.1 eV, is highest (1.33) at the lower end of that range. Within 1.5 eV of the Fermi level it is lowest (0.51) at +0.95 eV.", "The remaining notes are on the crystal's structure and ground state.", "The crystal lies 42 meV per atom above another structure of this formula, one built by analogy with a form of CaIr, in space group P6_3/mmc."]}, "run_times": {"this_property": ["Our DFT code, r²SCAN+rVV10 single point with density of states, 2 runs (8 atoms, 10×10×10 k-mesh, 18×18×18 k-mesh for the density of states, spin-polarised): 1.9 to 2.6 min each on 16 vCPUs (Intel Xeon).", "Of these, the runs added for the analysis of the shells (methods run: r²SCAN+rVV10) used 30 vCPU-minutes.", "Of these, the runs added for the analysis of the Fermi level (methods run: r²SCAN+rVV10) used 41 vCPU-minutes.", "A calculation may also rest on runs that weren't added for it."]}}